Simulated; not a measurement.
{"formula": "CsPbHgBr5", "space_group": "C2/c", "property": "Bader charges", "method": {"name": "r²SCAN+rVV10, with Bader's analysis of the density", "program": "our DFT code", "known_error": "In our tests on over 100 crystals, our DFT code's and VASP's mean charges of an element differed by 0.01 e in the median, and by about 0.3 e at most, in perchlorates, where our DFT code's match a calculation with all the electrons."}, "notes": ["Sites are numbered by element in the order of the structure's list, and are given only where an element's atoms differ by 0.05 e or more.", "A Bader charge is not an oxidation state: in a salt it's usually smaller, and in an alloy it also counts how the atoms share the space.", "Our own script averages the atoms' charges, and gives any maximum of the density on a bond between two like atoms of a non-metal or metalloid to those atoms.", "The values leave out spin–orbit coupling.", "The remaining notes are on the crystal's structure and ground state.", "Without spin–orbit coupling, the gap in r²SCAN+rVV10 of a halide of Tl or Pb is typically about 10% too narrow.", "With spin–orbit coupling a gap in r²SCAN+rVV10 is usually too narrow, so it needn't be nearer the real one than the gap without."], "structure": {"cell": {"a": 9.662, "b": 13.132, "c": 10.587, "beta": 112.17}, "sites": [["Cs", "4e", 0, 0.359, 0.25], ["Pb", "4a", 0, 0, 0], ["Hg", "4e", 0, 0.6868, 0.25], ["Br", "4e", 0, 0.0918, 0.25], ["Br", "8f", 0.1199, 0.2129, 0.6025], ["Br", "8f", 0.1845, 0.4245, 0.9579]], "relaxed_in": "r²SCAN+rVV10", "starting_structure": "a calculated one from the Alexandria database"}, "values": {"mean_charges_e": {"Cs": 0.86, "Pb": 1.21, "Hg": 0.72, "Br": -0.56}, "charges_of_unlike_sites_e": {"Br1": -0.64, "Br2": -0.52, "Br3": -0.55}, "mean_basin_volumes_Å3": {"Cs": 39.7, "Pb": 25.7, "Hg": 26.8, "Br": 42.0}}, "ground_state": {"method": "r²SCAN+rVV10", "program": "our DFT code", "energy_above_hull_meV_per_atom": 62, "magnetic_order": "none"}, "notes_on_the_results": {"notes": ["The basins leave out 3% of the cell, where the density is under 0.001 electrons per bohr³."]}, "run_times": {"this_property": ["Our DFT code, r²SCAN+rVV10 single point with Bader charges (16 atoms, 63 k-points): 20 s on 16 vCPUs (Intel Xeon)."]}}